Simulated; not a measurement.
{"formula": "Co3Zn5", "space_group": "Cmmm", "property": "magnetic ground state among collinear orders", "method": {"name": "r²SCAN", "program": "dft", "known_error": "On metals of V to Ni other than oxides and halides in our tests, it told rightly whether a magnet has a net moment or is an antiferromagnet in 82 of 96, made strong magnets' net moments 14% too large on average, and gave moments to 13 of 22 that have no magnetic order. Its competing phases and elements may have used any of our builds. Put on one zero, their energies agreed within 0.13 meV per atom in nine of ten, but about one magnetic run in fifty ended in another state."}, "notes": ["The moments are spins alone, and a site's is that within a sphere whose radius is about 0.4 of its atom's shortest bond.", "A label such as Co1 counts that element's sites, in the structure's order.", "The polarisation is averaged over about 0.1 eV.", "Moments that are too large can reverse the polarisation's sign, as they do in iron.", "r²SCAN puts the magnetic metals Cr, Fe and Co too low in energy beside many of their compounds, so one that has been made can seem unstable, most of all where that element is among its competing phases.", "In our tests r²SCAN made most magnetic metals' net moments too large, a few by over half. A weak moment can be several times too large, and even a large one may not be real."], "caution": "Some of these results are doubtful; see the notes after them.", "values": {"magnetic_order": "ferromagnetic", "kind_of_order_is_decided_in_this_method": true, "net_moment_μB_per_formula_unit": 4.57, "magnetisation_T": 0.53, "site_moments_μB": {"Co1": 1.47, "Co2": 1.66}, "spin_polarisation_at_fermi_level_percent": 1, "list_of_orders": [{"order": "parallel spins", "energy_meV_per_magnetic_atom": 0}, {"order": "spins opposed in none of the Co1–Co2 pairs at 2.64 Å, 1/3 of the Co2–Co2 pairs at 3.64 Å and half of the Co1–Co2 pairs at 4.48 Å", "energy_meV_per_magnetic_atom": 5.4}, {"order": "spins opposed in none of the Co1–Co2 pairs at 2.64 Å, 2/3 of the Co2–Co2 pairs at 3.64 Å and all of the Co1–Co2 pairs at 4.48 Å", "energy_meV_per_magnetic_atom": 18.3}, {"order": "spins opposed in all of the Co1–Co2 pairs at 2.64 Å, none of the Co2–Co2 pairs at 3.64 Å and all of the Co1–Co2 pairs at 4.48 Å", "energy_meV_per_magnetic_atom": 68}]}, "structure": {"cell": {"a": 7.292, "b": 7.396, "c": 3.704}, "sites": [["Co", "2a", 0, 0, 0], ["Co", "4j", 0, 0.2541, 0.5], ["Zn", "2b", 0.5, 0, 0], ["Zn", "4e", 0.25, 0.25, 0], ["Zn", "4h", 0.2384, 0, 0.5]], "relaxed_in": "r²SCAN", "starting_structure": "a calculated one from the Alexandria database"}, "ground_state": {"method": "r²SCAN", "program": "dft", "energy_above_hull_meV_per_atom": 65}, "notes_on_the_results": {"notes": ["By their coarse meshes of k-points, the list's energies can be several meV off.", "This is the lowest state found from 16 collinear starts. The list's distances and energies, per Co, are from rougher runs with fewer k-points, on the structure relaxed from parallel spins. With the two compared states relaxed and with the full k-points, the best other state lies 4.5 meV per Co higher. The list leaves out further states, from +26 up."]}}